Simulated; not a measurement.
{"title": "SnCl₂(g) → SnCl₂*, at the two atoms of one dimer (bare Si and bare Si) on otherwise H-covered Si(001)-2×1", "sort": "addition to dangling bonds", "process": "epitaxy on Si from the vapour, or its doping, pretreatment or contamination", "equation": "SnCl₂(g) → SnCl₂*", "surface": "H-covered Si(001)-2×1: rows of dimers, eight to a cell. Each dangling bond bears H, except at the reacting site. The site is the two atoms of one dimer (Si and Si), which are bare. What it costs to uncover a site isn't counted. In the equation, * marks a group on the surface.", "molecules": ["tin dichloride"], "series": [{"series": "addition to dangling bonds, as the reaction changes (crystal: Si; face: (001)-2×1; cover of the other sites: H; at the two atoms of one dimer (bare Si and bare Si))", "what_changes": "the reaction", "here": "SnCl₂(g) → SnCl₂*"}, {"series": "addition to dangling bonds, as the cover of the other sites changes (reaction: SnCl₂(g) → SnCl₂*; crystal: Si; face: (001)-2×1; at the two atoms of one dimer (bare Si and bare Si))", "what_changes": "the cover of the other sites", "here": "H"}, {"series": "addition to dangling bonds, as the crystal changes (reaction: SnCl₂(g) → SnCl₂*; face: (001)-2×1; cover of the other sites: H; site: the two atoms of one dimer)", "what_changes": "the crystal", "here": "Si, at the two atoms of one dimer (bare Si and bare Si)"}, {"series": "addition to dangling bonds, as the face changes (reaction: SnCl₂(g) → SnCl₂*; crystal: Si; cover of the other sites: H)", "what_changes": "the face", "here": "(001)-2×1, at the two atoms of one dimer (bare Si and bare Si)"}, {"series": "addition to dangling bonds, as the site's atoms change (reaction: SnCl₂(g) → SnCl₂*; crystal: Si; face: (001)-2×1; cover of the other sites: H; site: the two atoms of one dimer)", "what_changes": "the site's atoms", "here": "at the two atoms of one dimer (bare Si and bare Si)"}], "method": {"slab": "The slab has 7 atomic layers, and was built at the bulk's r²SCAN+rVV10 lattice constants. Its lowest two layers are held, as is the underside's ending of H. The top's reconstruction and cover were chosen, and weren't tested against others. For this record DFT relaxed all but the 64 held atoms of the slab's 158 (Si₁₁₂H₄₆), in a periodic cell of 15.37 by 15.37 Å at 90° (2.36 nm²) that is 27.5 Å high. Any DFT that went into making the slab beforehand, as for its lattice constants, was done in our DFT code, another plane-wave PAW code.", "dft": "Plane-wave PAW DFT in VASP 6.6.1, with a cutoff of 500 eV, the single k-point (0.25, 0.25), Gaussian smearing of 0.02 eV and a dipole correction. Each gas is one molecule in a box, at the same cutoff. The PAW datasets are VASP's Cl_h, H_GW, Si and Sn_d, whose projectors are applied in real space on slabs. Structures were converged on r²SCAN+rVV10's own forces, to 0.03 eV/Å unless a doubt says otherwise, by our optimiser, in which a learned potential only chooses the next point. Each energy is then a single point from a fresh start, with its total moment held at a whole number. Where a closed shell on a slab had orbitals that polarise easily, or a narrow gap, a start with opposed moments was tried too, and a triplet if that won, if the gap was narrow or, in r²SCAN+rVV10, if one atom had filled and empty levels close together. A molecule with a small gap was tried at other total moments. Other methods began from r²SCAN+rVV10's moments, and on a slab kept an open shell's total. The lowest state is given, and that search can miss a lower one. The values in HSE06-D3(BJ), rev-vdW-DF2 and RPBE are such single points on r²SCAN+rVV10's structures, and not those methods' own minima or saddles. RPBE has no dispersion term, so can put a state that dispersion binds, as it does a large adsorbed molecule, far too high. Short launches in RPBE start each run, seed its spins, and print the charges of r²SCAN+rVV10's orbitals, which they then hold still. Their energies and forces, of which VASP can warn, aren't used.", "search": "Paths were searched with the potential PET-MAD (PET-MAD-S 1.6, learned from r²SCAN without spin), with D3(BJ) added. From 1 choice of reacting atoms it relaxed 95 poses with the bonds half made, tried to climb from 2 of them to saddles, and drove the bonds from 26 other starts, and found 25 paths, repeats included. One of the lowest paths was then tried in DFT. A lower path, or another reaction altogether, may exist. Any barrier between the gas and the path's start wasn't searched for in DFT.", "clusters": "A value “on a cluster” is the slab's in HSE06-D3(BJ), plus the named method's less HSE06-D3(BJ)'s on H12Cl2Si9Sn, which is cut from each structure around the reacting atoms, with H on its 12 cut bonds. A gas is its own cluster. Those runs are PySCF's, all-electron and scalar-relativistic (X2C), with density fitting and no counterpoise correction. The functionals are in x2c-TZVPPall with added diffuse functions, and the VV10 and rVV10 terms are evaluated on densities that were converged without them. Whatever the cluster leaves out, such as most of a molecule's binding by dispersion, stays the hybrid's. As a test of the cut, the change from r²SCAN+rVV10 to HSE06-D3(BJ) in the reaction energy differs by 0.03 eV between cluster and slab, or 2% of that value. In six other cases, ωB97M-V's values on a cluster lay a mean 0.07 eV (6%) from its values on the whole slab in our DFT code, mostly binding more, and 0.19 eV (25%) for one adsorption.", "zero_point_terms": "They are harmonic, from the vibrations of 9 atoms at and around the reacting bonds, with all the others held. Each is for r²SCAN+rVV10's own states, and needn't suit a method whose value is between others. DFT's are from central differences of 0.03 Å, which soften the turning of an X–H, so that a free H₂'s or HF's reads up to about 200i cm⁻¹. "}, "known_errors": ["This sort of step missed our check against measurements. Against the measured activation energy of acetylene's sticking on Si(001), with zero-point terms added and the lowest of our mechanisms, r²SCAN+rVV10 was 0.50 eV too low (311% of its size). On the same structures the error was 0.48 eV (302%) in HSE06-D3(BJ), 0.41 eV (255%) in rev-vdW-DF2, 0.01 eV (6%) in RPBE. An apparent activation energy of sticking is only a rough measure of the saddle's energy from the gas. These checks, and any counts of repeated searches, are from calculations in our DFT code, another code. On our DFT code's structures for 81 cases, VASP's barriers and energies differed from that code's by a mean 0.016 eV in r²SCAN+rVV10 (1.4% of their mean size), by 0.009 eV or less in HSE06-D3(BJ) and RPBE (under 1%), and by 0.031 eV in rev-vdW-DF2 (3%). In the 38 quickest of 64 cases that were repeated whole, r²SCAN+rVV10's values differed by a median 0.013 eV (1%). But three of those searches ended with another path or site, and had values up to fourfold, or 1.5 eV, apart.", "In 94 random steps of this kind, a second search with two to four times the tries found a path more than 0.1 eV lower, or one with no barrier, in 6, where barriers averaged 1.0 eV. Six slower ones hadn't ended, and neither search can find a mechanism that wasn't among its routes.", "In our DFT code, a finer k-mesh moved barriers and reaction energies by under 0.01 eV on average (under 1%), and by 0.17 eV at most.", "Energies are electronic ones, extrapolated to no smearing, with no zero-point, thermal or entropy terms and no spin–orbit coupling. They hold for this slab and coverage, and the slab's size wasn't varied for this case."], "reacting_bonds": {"site_and_mechanism": "the Sn atom bridges the two sites", "bonds_to_form": ["Sn159–Si11", "Sn159–Si12"]}, "outcome": "No barrier was found along this path. DFT followed it downhill to the reacted state. It starts 0.30 eV below the reactants apart, with the gas's nearest atom 4.0 Å from one of the surface's. The gas can also stay whole, as the adsorbed complex, and the barrier from that is unknown.", "values": [{"quantity": "barrier from the path's start to its end", "definition": "No saddle was found, in r²SCAN+rVV10. The other methods didn't test that.", "eV": {"r²SCAN+rVV10": 0.0}}, {"quantity": "adsorption energy, with a bond of the step's already formed", "definition": "The energy of the adsorbed complex less that of the reactants apart. In that state Si12–Sn159 formed already, so the step has begun. Only places near the reacting sites were searched.", "eV": {"r²SCAN+rVV10": -1.44, "HSE06-D3(BJ)": -1.59, "rev-vdW-DF2": -1.34, "RPBE": -0.31, "ωB97M-V on a cluster": -1.42}, "agreement": "The slab's 3 methods with dispersion agree on the sign, and span 0.25 eV, or 17% of r²SCAN+rVV10's value. RPBE, without dispersion, has the same sign as r²SCAN+rVV10.", "zero_point_term_to_add_eV": {"r²SCAN+rVV10": 0.02}}, {"quantity": "reaction energy", "definition": "The energy of the path's end less that of the reactants apart. It's negative where the step releases energy. The product is the minimum in which this path ends, and may not be the lowest.", "eV": {"r²SCAN+rVV10": -1.57, "HSE06-D3(BJ)": -1.65, "rev-vdW-DF2": -1.25, "RPBE": -0.68, "ωB97M-V on a cluster": -1.4}, "agreement": "The slab's 3 methods with dispersion agree on the sign, and span 0.40 eV, or 25% of r²SCAN+rVV10's value. RPBE, without dispersion, has the same sign as r²SCAN+rVV10.", "zero_point_term_to_add_eV": {"r²SCAN+rVV10": 0.03}}], "notes": ["HSE06-D3(BJ)'s exact exchange is on VASP's coarser grid (PRECFOCK = Fast). "], "states": {"about": "All of these are r²SCAN+rVV10's, unless a key names another method. An atom's number is its place in the cell, and a bonded neighbour is any atom within about 1.3 times the sum of the covalent radii, which at a saddle can be a mere contact. Energies count from the surface before the step, with any arriving gas far away. A slab's gap and edges are those of the whole thin slab at its k-points, surface states and underside included, so they aren't the material's own. Those points omit Γ, so they can overstate even the slab's gap, and serve only to compare states. Where a molecule has no bound empty level, its LUMO is a state of its box. The dipole is the whole cell's, and is positive where its positive end is on top. Bader's charges are left out where their basins were doubtful, and on a slab with covalent bonds between like atoms, where their signs can mislead. Hirshfeld's are on another scale, and are usually several times smaller. ", "in_order": [{"state": "the surface before the step", "is": "a minimum", "bonded_neighbours_Å": {"Si11": "Si12 2.30, Si23 2.38, Si27 2.38", "Si12": "Si11 2.30, Si28 2.33, Si24 2.33"}, "hirshfeld_charges_e": {"Si11": -0.09, "Si12": 0.09}, "gap_eV": {"r²SCAN+rVV10": 1.17, "HSE06-D3(BJ)": 1.56}, "band_edges_from_the_vacuum_eV": {"r²SCAN+rVV10": {"highest_filled": -5.15, "lowest_empty": -3.98}, "HSE06-D3(BJ)": {"highest_filled": -5.34, "lowest_empty": -3.78}}, "dipole_e_Å": 0.15}, {"state": "the arriving gas", "is": "a molecule of SnCl₂", "bonded_neighbours_Å": {"Sn159": "Cl161 2.37, Cl160 2.37"}, "hirshfeld_charges_e": {"Sn159": 0.47}, "homo_lumo_gap_eV": {"r²SCAN+rVV10": 3.51, "HSE06-D3(BJ)": 4.14}}, {"state": "the adsorbed complex", "is": "a minimum off the path, the lowest that was found with the gas whole, which may lie at another site", "energy_eV": -1.44, "lengths_Å": {"Sn159–Si12": 2.77, "Cl161–Si12": 3.58}, "bonded_neighbours_Å": {"Si12": "Si11 2.33, Si28 2.36, Si24 2.36, Sn159 2.77", "Sn159": "Cl160 2.47, Cl161 2.47, Si12 2.77", "Cl161": "Sn159 2.47"}, "hirshfeld_charges_e": {"Si12": -0.05, "Sn159": 0.26, "Cl161": -0.21}, "gap_eV": {"r²SCAN+rVV10": 0.99, "HSE06-D3(BJ)": 1.37}, "dipole_e_Å": -0.09}, {"state": "the path's start", "is": "no minimum, but the point from which DFT's free relaxation began, as the potential's search placed it", "energy_eV": -0.3, "lengths_Å": {"Sn159–Si11": 4.68, "Sn159–Si12": 4.05}}, {"state": "the path's end", "is": "a minimum", "energy_eV": -1.57, "lengths_Å": {"Sn159–Si11": 2.59, "Sn159–Si12": 2.59}, "bonded_neighbours_Å": {"Si11": "Si27 2.34, Si23 2.34, Si12 2.46, Sn159 2.59", "Si12": "Si24 2.34, Si28 2.34, Si11 2.46, Sn159 2.59", "Sn159": "Cl161 2.35, Cl160 2.35, Si12 2.59, Si11 2.59"}, "hirshfeld_charges_e": {"Si11": -0.03, "Si12": -0.03, "Sn159": 0.33}, "gap_eV": {"r²SCAN+rVV10": 1.95, "HSE06-D3(BJ)": 2.39}, "dipole_e_Å": -0.33}]}, "structures": {"about": "Positions in Å of the reacting groups and the atoms that hold them, with the vacuum along +z. The slab is periodic in its plane, so two bonded atoms may be printed a cell apart. The minima and saddles are r²SCAN+rVV10's.", "the path's start": "Si11 8.73 7.69 14.54; Si12 10.94 7.68 15.23; Si23 7.78 5.71 13.76; Si24 11.41 5.81 13.82; Si27 7.78 9.66 13.76; Si28 11.42 9.56 13.82; Sn159 9.78 7.20 19.08; Cl160 10.56 9.16 20.18; Cl161 11.07 5.64 20.33", "the path's end": "Si11 8.38 7.69 14.87; Si12 10.84 7.69 14.87; Si23 7.77 5.72 13.75; Si24 11.44 5.72 13.75; Si27 7.78 9.66 13.75; Si28 11.44 9.66 13.75; Sn159 9.61 7.69 17.15; Cl160 9.63 9.60 18.53; Cl161 9.61 5.82 18.57"}, "run_times": ["relaxations with the learned potential PET-MAD and D3(BJ) (158 atoms): 69 s on 8 vCPUs (AMD EPYC).", "search for the step's paths with the learned potential PET-MAD and D3(BJ) (161 atoms): 2,884 s on 16 vCPUs (AMD EPYC).", "single points of a molecule or a capped cluster in HSE06-D3(BJ), ωB97M-V, r²SCAN+rVV10, in a triple-zeta basis, in PySCF, 2 runs (3 to 21 atoms): 37 to 269 s each on 8 vCPUs (AMD EPYC, Intel Xeon).", "single points of a molecule or a capped cluster in HSE06-D3(BJ), ωB97M-V, r²SCAN+rVV10, in a triple-zeta basis, in PySCF, 2 runs (24 atoms): 447 to 449 s each on 16 vCPUs (AMD EPYC)."]}